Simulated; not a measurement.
{"series": "one dangling bond's passivants (at H182, a dangling bond on N, backed by two Si) in a stack of Si₃N₄ on the polar faces of Al₀.₂₅Ga₀.₇₅N, by the passivant", "what_changes": "the passivant", "about": "These values are gathered from the members' own records, and the series may have further members that aren't given here. A pair of members is compared in the methods that have both. The methods disagree on it if two put it in opposite orders, each by more than any stated margin, and it's otherwise too close to tell if one is within that margin. Signs are counted likewise. A percentage is null where the mean size is within the margin. Agreement between methods doesn't show that they're right.", "quantities": [{"quantity": "the binding energy against the free atoms or radicals, in eV, with the Fermi level at mid-gap in Al₀.₂₅Ga₀.₇₅N", "methods_and_checks": ["Plane-wave PAW DFT, with waves that fade out about a cutoff of 510 eV and end at 561, the one k-point (¼, ¼, ¼) and 0.01 eV of Gaussian smearing. The meta-GGA r²SCAN and the screened hybrid HSE06 each relaxed all the atoms, at a fixed lattice. The learned potential PET-MAD proposed the forms. Each defect is in its lowest held charge, and a group such as OH is whole unless a note says otherwise. A layer's band edges are calculated apart, in the same functional on a k-mesh, and lined up by the potential at its inner atoms. They are the bulk material's, and lack a thin layer's confinement, though a monolayer's are those of the lone sheet. A crystal's have r²SCAN's shift from spin–orbit coupling, which nothing else has, and a glass's lie in the tails of its bands. Against 10 measured activation energies of H₂'s reaction with dangling bonds and of the H's loss, with zero-point terms, HSE06 was 0.35 eV off on average (16% of their size). That missed our marks, but beat predicting no change between like cases. The others' mean misses were: HISS 0.36 eV (17%), r²SCAN 0.39 eV (18%). At the Si and Ge of a channel, its barriers counted from H₂ in the gas were on average 0.33 eV too low (21%), and its energies to free an H atom 0.48 eV too high (18%). Some of the measured barriers count from H₂ dissolved in the oxide, which could move that first error by 0.1 eV (6%) either way. Those are all in Si, SiGe, SiC or SiO₂, and no other material's, passivant's or step's energy was checked. r²SCAN's anharmonic X–H stretches were on average 2.6% from 12 measured ones, some of them on free surfaces. That failed our check, as it did no better between like cases than predicting no change. Against 10 measured levels of dangling bonds at Si and SiC under SiO₂, HSE06 was 0.58 eV off on average (28% of the gap). That failed our check, as it did no better between like cases than predicting no change. On Si its +1/0 levels were on average 0.31 eV too low (28%), and its 0/−1 levels 0.13 eV too high (12%). On SiC those of a C adatom over a second-layer C, which may not be the measured centre, were 2.01 eV too high (62%). On the hollow site, which was tried afterwards, its +1/0 level was 0.43 eV too low (13%), and its 0/−1 level 0.92 eV too high (28%). Against 46 measured levels of main-group defects in bulk crystals, placed in the middle of such stacks' channels, HSE06 gave a value for 43, and was 0.13 eV off on average (7% of the gap). That missed our marks, but beat predicting no change between like cases. Against 24 measured levels of transition metals placed likewise, HSE06 was 0.18 eV off on average (13% of the gap). That passed our check. Against 9 measured levels in insulators, which are less surely assigned, HSE06 gave a value for 7, and was 0.54 eV off on average (8% of the insulator's calculated gap), mostly too low. That missed our marks, but beat predicting no change between like cases. Against 36 measured valence offsets at insulators, HSE06 was 0.73 eV off on average (36% of their size), mostly too low. That missed our marks, but beat predicting no change between like cases. HSE06's isotropic hyperfine couplings were a median of 22% from 9 measured ones. That missed our marks, but beat predicting no change between like cases. For Si₃N₄ on the polar faces of Al₀.₂₅Ga₀.₇₅N, the HSE06 barrier for holes from Al₀.₂₅Ga₀.₇₅N into amorphous Si₃N₄, at its (0001) face, is 0.83 eV (19% of the latter layer's calculated gap) under one laboratory's measurement. For Si₃N₄ on the polar faces of Al₀.₂₅Ga₀.₇₅N, the HSE06 barrier for electrons from Al₀.₂₅Ga₀.₇₅N into amorphous Si₃N₄, at its (0001) face, is 0.70 eV (94%) over one laboratory's measurement. At the nitride's K centre (a dangling bond on Si with three N behind it), HSE06 had the neutral's spin on that Si, as measured, at 6 of 6 sites, and the measured negative U at 2 of 6 sites (with no value at 1). The mean of its two levels was 1.22 eV too low (27% of the gap). This is no independent check. "], "members": [{"member": "F", "note": "At mid-gap HSE06 has the charge 0 when bare, and −1 with the passivant. The stack was built round an H atom at this site, so a larger passivant may have less room than one that was there as the insulator grew. In HSE06's charge −1 the passivant has left the defect's own atoms, and bonds to Si205. In HSE06's charge −2 the passivant has left the defect's own atoms, and bonds to Si205. With the passivant: In HSE06's charge −1 and −2 every held start rebonded, so that the defect left the site at which it was made, or spread into the glass. A level to a charge that stayed includes that rearrangement, which needn't be undone when the carrier returns. With the passivant: In r²SCAN charge 0 lies 1.23 eV lower, by its relaxation alone, once the defect has moved to a site nearby, which isn't counted here.", "HSE06": 3.03, "HISS": 3.15, "r²SCAN": 3.48}, {"member": "H", "note": "At the valence edge the capped site is only metastable, as HSE06 puts it 1.37 eV over the bare defect and a separate proton. The energies given are the capped site's, and no form with the H as a proton beside the bare defect is counted. With the passivant: r²SCAN has charge +1 lowest in part or all of the gap, and no HSE06 run of it stayed at the defect. So the other functionals' lowest held charges may not be the stable ones.", "HSE06": 4.76, "HISS": 4.89, "r²SCAN": 4.64}], "agreement": {"margin": 0.05, "all methods": {"on_each_member's_sign": {"agree": 2, "disagree": 0}, "on_each_pair's_order": {"agree": 1, "disagree": 0}}, "HISS against HSE06": {"on_each_member's_sign": {"agree": 2, "disagree": 0}, "on_each_pair's_order": {"agree": 1, "disagree": 0}, "mean_difference": 0.125, "mean_absolute_difference_as_percent_of_the_mean_size": 3.2, "mean_absolute_difference_in_changes_between_members_as_percent_of_their_mean_size": 0.6}, "r²SCAN against HSE06": {"on_each_member's_sign": {"agree": 2, "disagree": 0}, "on_each_pair's_order": {"agree": 1, "disagree": 0}, "mean_difference": 0.165, "mean_absolute_difference_as_percent_of_the_mean_size": 7.3, "mean_absolute_difference_in_changes_between_members_as_percent_of_their_mean_size": 32.9}}}, {"quantity": "the energy that passivation takes up, in eV, with atoms exchanged with their elements and the Fermi level at mid-gap in Al₀.₂₅Ga₀.₇₅N", "methods_and_checks": ["Plane-wave PAW DFT, with waves that fade out about a cutoff of 510 eV and end at 561, the one k-point (¼, ¼, ¼) and 0.01 eV of Gaussian smearing. The meta-GGA r²SCAN and the screened hybrid HSE06 each relaxed all the atoms, at a fixed lattice. The learned potential PET-MAD proposed the forms. Each defect is in its lowest held charge, and a group such as OH is whole unless a note says otherwise. A layer's band edges are calculated apart, in the same functional on a k-mesh, and lined up by the potential at its inner atoms. They are the bulk material's, and lack a thin layer's confinement, though a monolayer's are those of the lone sheet. A crystal's have r²SCAN's shift from spin–orbit coupling, which nothing else has, and a glass's lie in the tails of its bands. Against 10 measured activation energies of H₂'s reaction with dangling bonds and of the H's loss, with zero-point terms, HSE06 was 0.35 eV off on average (16% of their size). That missed our marks, but beat predicting no change between like cases. The others' mean misses were: HISS 0.36 eV (17%), r²SCAN 0.39 eV (18%). At the Si and Ge of a channel, its barriers counted from H₂ in the gas were on average 0.33 eV too low (21%), and its energies to free an H atom 0.48 eV too high (18%). Some of the measured barriers count from H₂ dissolved in the oxide, which could move that first error by 0.1 eV (6%) either way. Those are all in Si, SiGe, SiC or SiO₂, and no other material's, passivant's or step's energy was checked. r²SCAN's anharmonic X–H stretches were on average 2.6% from 12 measured ones, some of them on free surfaces. That failed our check, as it did no better between like cases than predicting no change. Against 10 measured levels of dangling bonds at Si and SiC under SiO₂, HSE06 was 0.58 eV off on average (28% of the gap). That failed our check, as it did no better between like cases than predicting no change. On Si its +1/0 levels were on average 0.31 eV too low (28%), and its 0/−1 levels 0.13 eV too high (12%). On SiC those of a C adatom over a second-layer C, which may not be the measured centre, were 2.01 eV too high (62%). On the hollow site, which was tried afterwards, its +1/0 level was 0.43 eV too low (13%), and its 0/−1 level 0.92 eV too high (28%). Against 46 measured levels of main-group defects in bulk crystals, placed in the middle of such stacks' channels, HSE06 gave a value for 43, and was 0.13 eV off on average (7% of the gap). That missed our marks, but beat predicting no change between like cases. Against 24 measured levels of transition metals placed likewise, HSE06 was 0.18 eV off on average (13% of the gap). That passed our check. Against 9 measured levels in insulators, which are less surely assigned, HSE06 gave a value for 7, and was 0.54 eV off on average (8% of the insulator's calculated gap), mostly too low. That missed our marks, but beat predicting no change between like cases. Against 36 measured valence offsets at insulators, HSE06 was 0.73 eV off on average (36% of their size), mostly too low. That missed our marks, but beat predicting no change between like cases. HSE06's isotropic hyperfine couplings were a median of 22% from 9 measured ones. That missed our marks, but beat predicting no change between like cases. For Si₃N₄ on the polar faces of Al₀.₂₅Ga₀.₇₅N, the HSE06 barrier for holes from Al₀.₂₅Ga₀.₇₅N into amorphous Si₃N₄, at its (0001) face, is 0.83 eV (19% of the latter layer's calculated gap) under one laboratory's measurement. For Si₃N₄ on the polar faces of Al₀.₂₅Ga₀.₇₅N, the HSE06 barrier for electrons from Al₀.₂₅Ga₀.₇₅N into amorphous Si₃N₄, at its (0001) face, is 0.70 eV (94%) over one laboratory's measurement. At the nitride's K centre (a dangling bond on Si with three N behind it), HSE06 had the neutral's spin on that Si, as measured, at 6 of 6 sites, and the measured negative U at 2 of 6 sites (with no value at 1). The mean of its two levels was 1.22 eV too low (27% of the gap). This is no independent check. "], "members": [{"member": "F", "note": "At mid-gap HSE06 has the charge 0 when bare, and −1 with the passivant. The stack was built round an H atom at this site, so a larger passivant may have less room than one that was there as the insulator grew. In HSE06's charge −1 the passivant has left the defect's own atoms, and bonds to Si205. In HSE06's charge −2 the passivant has left the defect's own atoms, and bonds to Si205. With the passivant: In HSE06's charge −1 and −2 every held start rebonded, so that the defect left the site at which it was made, or spread into the glass. A level to a charge that stayed includes that rearrangement, which needn't be undone when the carrier returns. With the passivant: In r²SCAN charge 0 lies 1.23 eV lower, by its relaxation alone, once the defect has moved to a site nearby, which isn't counted here.", "HSE06": -2.26, "HISS": -2.5, "r²SCAN": -2.62}, {"member": "H", "note": "At the valence edge the capped site is only metastable, as HSE06 puts it 1.37 eV over the bare defect and a separate proton. The energies given are the capped site's, and no form with the H as a proton beside the bare defect is counted. With the passivant: r²SCAN has charge +1 lowest in part or all of the gap, and no HSE06 run of it stayed at the defect. So the other functionals' lowest held charges may not be the stable ones.", "HSE06": -2.5, "HISS": -2.63, "r²SCAN": -2.3}], "agreement": {"margin": 0.05, "all methods": {"on_each_member's_sign": {"agree": 2, "disagree": 0}, "on_each_pair's_order": {"agree": 0, "disagree": 1}}, "HISS against HSE06": {"on_each_member's_sign": {"agree": 2, "disagree": 0}, "on_each_pair's_order": {"agree": 1, "disagree": 0}, "mean_difference": -0.185, "mean_absolute_difference_as_percent_of_the_mean_size": 7.8, "mean_absolute_difference_in_changes_between_members_as_percent_of_their_mean_size": 45.8}, "r²SCAN against HSE06": {"on_each_member's_sign": {"agree": 2, "disagree": 0}, "on_each_pair's_order": {"agree": 0, "disagree": 1}, "mean_difference": -0.08, "mean_absolute_difference_as_percent_of_the_mean_size": 11.8, "mean_absolute_difference_in_changes_between_members_as_percent_of_their_mean_size": 233.3}}}]}